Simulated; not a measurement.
{"formula": "GeSe", "space_group": "Fm-3m", "property": "core-level binding energy in X-ray photoemission", "of": {"line": "Ge 3d5/2"}, "method": {"name": "HSE06 without the valence electrons' spin–orbit coupling, with a core electron lifted to the Fermi level on one atom in a supercell of 32 atoms, and the valence electrons relaxed (ΔSCF)", "program": "dft", "known_error": "In our tests without moments, this calculation in HSE06 put 15 measured lines of elements past Ti too low by 0.4 to 2.8 eV, so only differences between one element's crystals should be set against measurements."}, "notes": ["The energies are the calculation's own, with no measured line to set their scale. In the supercell, the DFT code's search for a lower state of the electrons was off. Satellites, vibrations and surfaces are left out.", "The remaining notes are on the crystal's structure and ground state.", "A real form can lie above another if it is made at high pressure or temperature. DFT can also misrank two forms, as r²SCAN puts rutile above anatase, and hcp Co above bcc."], "caution": "Some of these results are doubtful; see the notes after them.", "values": {"binding_energy_from_the_fermi_level_eV": 30.11, "counted_from": "the Fermi level"}, "structure": {"cell": {"a": 5.619}, "sites": [["Ge", "4a", 0, 0, 0], ["Se", "4b", 0.5, 0.5, 0.5]], "relaxed_in": "r²SCAN", "starting_structure": "a calculated one from the Materials Project"}, "ground_state": {"method": "r²SCAN", "program": "dft", "energy_above_hull_meV_per_atom": 100, "magnetic_order": "none"}, "notes_on_the_results": {"notes": ["The crystal has few states at the Fermi level, so the lifted electron may raise that level in the supercell, and the energy with it. In r²SCAN such crystals' lines lay up to 0.8 eV above those with the electron taken out.", "The same calculation in plain r²SCAN gives 30.71 eV. Part of that difference is the core's own, and alike in all of the element's crystals.", "The remaining notes are on the crystal's structure and ground state.", "Another structure of this formula, one from Alexandria in space group R-3m, whose strongest bonds, judged by their lengths, form layers, lies 97 meV per atom below the crystal.", "The ground state's bands, in r²SCAN, touch or overlap only slightly, and that functional can close a real gap."]}, "run_times": {"this_property": ["HSE06 single point (2 atoms, 8×8×8 k-mesh): 6 s on 16 vCPUs (AMD EPYC).", "HSE06 ΔSCF core-level binding energy from a ground state and a spin-polarised core-hole run (32 atoms, 32 k-points): 12 min on 32 vCPUs (AMD EPYC).", "r²SCAN single point (2 atoms, 8×8×8 k-mesh): 5 s on 4 vCPUs (Intel Xeon).", "r²SCAN ΔSCF core-level binding energy from a ground state and a spin-polarised core-hole run (32 atoms, 32 k-points): 46 s on 16 vCPUs (Intel Xeon).", "Together these used 6.4 vCPU-hours."]}}